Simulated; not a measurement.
{"property": "binding energies and charge levels of a defect pair", "host": "silicon", "formula": "Si", "space_group": "Fd-3m", "defect": "Pt on a site of Si next to Se on a site of Si", "symbol": "Pt_Si–Se_Si", "method": "The defects' values and the gaps are calculated by DFT, and not measured. The main ones are the hybrid HSE06's, with r²SCAN's beside them where those were obtained. The program is the DFT code, a plane-wave PAW code, at 420 eV, with one mean-value k-point in each supercell. In every functional the cell is held at r²SCAN's lattice, and the host's sites and the distances between them are r²SCAN's. At each charge r²SCAN relaxed many starts in the small cell (sites, bonds made or broken, spins and random moves), and the best of those in the main cell. HSE06 then relaxed the best few at the charges that might be stable, with further starts where a carrier might settle on one atom. In the main cell the lowest states' energies add r²SCAN's change from that k-point to a 2×2×2 mesh. Charged cells have Kumagai and Oba's correction (Phys. Rev. B 89, 195205), by our own code, with the static permittivity. Band edges are the perfect crystal's in the same functional, a hybrid's from a coarse mesh plus r²SCAN's change to a fine one, and they aren't shifted to the measured gap. As a check of the size, r²SCAN's lowest structures were relaxed again in the large cell. There is no spin–orbit coupling, dispersion term or vibrational energy. Each run's spin is collinear and fixed. Open shells with no net spin were tried only on dangling bonds in a covalent crystal, or where some moments had turned over by themselves. Holes on separate anions were mostly tried only with parallel spins, so their net spin is undecided.", "known_error": "Against 60 measured levels of pairs, most of them in Si and none a deep one in an oxide, this method's HSE06 missed by 0.09 eV on average and by at most 0.42, so close levels or spins may be in the wrong order, and 14 of the 60 came out metastable or at or beyond a band's edge. Against 18 measured binding energies HSE06 missed by 0.21 eV on average and by at most 0.74, nearly always binding too strongly. Other functionals' values weren't checked against measurements. Levels in wide-gap oxides and nitrides are probably less sure, since they move with the share of exact exchange. The large cell moved about 95% of r²SCAN's levels and bindings by 0.09 eV or less, though it tends to move a layered host's further. Searching 61 defects again, with three times the random moves, found a lower state in HSE06 for 5 of them, by 0.2 to 0.5 eV, and at 7 of 183 stable charges.", "definitions": "The two parts are nearest neighbours of their kinds of site, and an interstitial lies beside its partner or on an atom beside it. A binding energy is the separate parts' energy less the pair's, so it's positive where they attract. At a fixed charge the parts share it in the cheapest way that their counted states allow, which may leave a hole (h⁺) or an electron (e⁻) to the crystal. At a given Fermi level each has its own stable charge, and electrons come and go at that level. A neutral defect is the lowest of its neutral state and its charged ones with their carriers given to the crystal, at the band's edge or self-trapped. Each charge has the lowest sites, shape and spin that were found for it, so a level may join states on unlike sites. Levels are thermodynamic. Stable charges, structures and unlabelled values are HSE06's. A level at or just beyond an edge is of a localised state, and may lie inside the real gap, above all where HSE06's is too narrow. Another functional's values are for the same charges, from its own valence band, and may lie outside its own gap. They're left out where no such state was obtained in it, or its lowest isn't counted. A state isn't counted if a carrier has over 30% of its weight spread on the far half of the atoms, so shallow, hydrogen-like levels are missing, and such a donor or acceptor shows as charged across the gap. Nor is one in which the host breaks down at an extreme charge, by joining its anions with more holes than the parts bring or by further atoms leaving their sites, though most that have a milder charge's shape do count, as do most pairs with v_O at +2. Such states weren't searched in full. A state's energy is its cell's less the perfect cell's, with its electrons exchanged at the valence band's top and no reservoir for its atoms. Its nearest atoms are in Å from its middle. An atom's moment is the spin in its share of the cell, which can be a neighbour's dangling bond's. A small v is a vacancy.", "notes_with_values_in_HSE06_unless_they_name_another_method": ["Some of these results are doubtful; see the notes after them."], "band_gap_eV": {"HSE06": 1.14, "r2SCAN": 0.77}, "binding_energies": {"at_fixed_charge": [{"reaction": "Pt_Si(0) + Se_Si(+2) → Pt_Si–Se_Si(+2)", "binding_eV": {"HSE06": 1.08, "r2SCAN": 1.01, "r2SCAN_in_the_large_cell": 0.97}}, {"reaction": "Pt_Si(0) + Se_Si(+1) → Pt_Si–Se_Si(+1)", "binding_eV": {"HSE06": 1.31, "r2SCAN": 1.11, "r2SCAN_in_the_large_cell": 1.08}}, {"reaction": "Pt_Si(-1) + Se_Si(+1) → Pt_Si–Se_Si(0)", "binding_eV": {"HSE06": 1.45, "r2SCAN": 1.23, "r2SCAN_in_the_large_cell": 1.22}}], "by_fermi_level_in_HSE06": [{"fermi_level": "the valence band's top", "reaction": "Pt_Si(+2) + Se_Si(+2) + 2 e⁻ → Pt_Si–Se_Si(+2)", "binding_eV": {"HSE06": 0.64}}, {"fermi_level": "mid-gap", "reaction": "Pt_Si(0) + Se_Si(+1) → Pt_Si–Se_Si(+1)", "binding_eV": {"HSE06": 1.31}}, {"fermi_level": "the conduction band's bottom", "reaction": "Pt_Si(-1) + Se_Si(0) → Pt_Si–Se_Si(0) + e⁻", "binding_eV": {"HSE06": 1.21}}], "between_neutral_defects_in_HSE06": {"binding_eV": {"HSE06": 1.51}, "with_their_carriers_in_the_crystal": []}}, "stable_charges_in_HSE06": [2, 1, 0], "charge_transition_levels": [{"transition": "(+2/+1)", "above_valence_band_eV": {"HSE06": 0.31, "r2SCAN": 0.12, "r2SCAN_in_the_large_cell": 0.11}, "below_conduction_band_in_HSE06_eV": 0.83}, {"transition": "(+1/0)", "above_valence_band_eV": {"HSE06": 0.7, "r2SCAN": 0.5, "r2SCAN_in_the_large_cell": 0.53}, "below_conduction_band_in_HSE06_eV": 0.44}], "parts_alone": {"Pt_Si": {"stable_charges_in_HSE06": [2, 1, 0, -1], "charge_transition_levels": [{"transition": "(+2/+1)", "above_valence_band_eV": {"HSE06": 0.05, "r2SCAN": -0.06, "r2SCAN_in_the_large_cell": -0.04}, "below_conduction_band_in_HSE06_eV": 1.09}, {"transition": "(+1/0)", "above_valence_band_eV": {"HSE06": 0.38, "r2SCAN": 0.27, "r2SCAN_in_the_large_cell": 0.26}, "below_conduction_band_in_HSE06_eV": 0.76}, {"transition": "(0/-1)", "above_valence_band_eV": {"HSE06": 0.84, "r2SCAN": 0.63, "r2SCAN_in_the_large_cell": 0.67}, "below_conduction_band_in_HSE06_eV": 0.3}]}, "Se_Si": {"stable_charges_in_HSE06": [2, 1, 0], "charge_transition_levels": [{"transition": "(+2/+1)", "above_valence_band_eV": {"HSE06": 0.54, "r2SCAN": 0.22, "r2SCAN_in_the_large_cell": 0.22}, "below_conduction_band_in_HSE06_eV": 0.61}, {"transition": "(+1/0)", "above_valence_band_eV": {"HSE06": 0.9, "r2SCAN": 0.58, "r2SCAN_in_the_large_cell": 0.57}, "below_conduction_band_in_HSE06_eV": 0.24}]}}, "states": [{"method": "HSE06, with r²SCAN's change to the finer mesh in its energy", "charge": 2, "stable_for_fermi_levels_eV": [0.0, 0.31], "net_spin_μB": 0, "structure": "One Se lies 0.30 Å from a 4-fold site of Si, with 3 Si at 2.44 to 2.45 Å and 1 Pt at 2.53 Å. One Pt lies on a 4-fold site of Si, with 3 Si at 2.33 to 2.35 Å and 1 Se at 2.53 Å. Those two atoms are 2.53 Å apart.", "energy_eV": {"HSE06": -16723.307}, "of_which_Kumagai_Oba_correction_eV": 0.529, "nearest_atoms": ["Se -0.74 0.71 0.74", "Pt 0.74 -0.71 -0.74", "Si 2.19 0.40 -2.19", "Si 2.19 -2.16 0.41", "Si -0.41 -2.16 -2.19", "Si -2.07 -0.84 2.07", "Si -2.05 2.06 -0.83", "Si 0.83 2.06 2.05"], "next_state_found": {"method": "HSE06", "higher_by_eV": {"HSE06": 0.37}, "net_spin_μB": 0, "structure": "One Pt lies between the sites, with 6 Si at 2.35 to 2.77 Å. One Se lies on a 4-fold site of Si, with 3 Si at 2.43 Å. A 4-fold site of Si is empty, 1.59 Å from the Pt and 2.37 Å from the Se. Those two atoms are 3.96 Å apart."}}, {"method": "HSE06, with r²SCAN's change to the finer mesh in its energy", "charge": 1, "stable_for_fermi_levels_eV": [0.31, 0.7], "net_spin_μB": 1, "structure": "One Se lies on a 4-fold site of Si, with 3 Si at 2.43 Å and 1 Pt at 2.52 Å. One Pt lies on a 4-fold site of Si, with 3 Si at 2.32 to 2.34 Å and 1 Se at 2.52 Å. Those two atoms are 2.52 Å apart. Its largest moments, in μB, are 0.24 on Pt, 0.19 on Si and 0.10 on Si.", "energy_eV": {"HSE06": -16722.997}, "of_which_Kumagai_Oba_correction_eV": 0.167, "nearest_atoms": ["Se 0.73 0.74 -0.71", "Pt -0.73 -0.74 0.71", "Si -2.08 0.44 2.18", "Si 0.45 -2.05 2.22", "Si -2.18 -2.12 -0.50", "Si 2.07 2.08 0.82", "Si -0.80 2.08 -2.06", "Si 2.07 -0.78 -2.06"]}, {"method": "HSE06, with r²SCAN's change to the finer mesh in its energy", "charge": 0, "stable_for_fermi_levels_eV": [0.7, 1.14], "net_spin_μB": 2, "structure": "One Pt lies on a 4-fold site of Si, with 3 Si at 2.31 to 2.32 Å and 1 Se at 2.50 Å. One Se lies on a 4-fold site of Si, with 3 Si at 2.42 Å and 1 Pt at 2.50 Å. Those two atoms are 2.50 Å apart. Its largest moments, in μB, are 0.50 on Pt, 0.20 on Si, 0.20 on Si and 0.19 on Si.", "energy_eV": {"HSE06": -16722.296}, "of_which_Kumagai_Oba_correction_eV": 0, "nearest_atoms": ["Pt -0.71 0.72 -0.72", "Se 0.71 -0.72 0.72", "Si 0.49 2.12 -2.12", "Si -2.11 2.12 0.49", "Si -2.11 -0.49 -2.12", "Si -0.80 -2.06 2.06", "Si 2.06 0.80 2.05", "Si 2.06 -2.05 -0.80"], "next_state_found": {"method": "HSE06, with r²SCAN's change to the finer mesh in its energy", "higher_by_eV": {"HSE06": 0.01}, "net_spin_μB": 0, "structure": "One Pt lies on a 4-fold site of Si, with 3 Si at 2.30 to 2.32 Å and 1 Se at 2.52 Å. One Se lies on a 4-fold site of Si, with 3 Si at 2.42 to 2.43 Å and 1 Pt at 2.52 Å. Those two atoms are 2.52 Å apart."}}, {"method": "HSE06, with r²SCAN's change to the finer mesh in its energy", "charge": -1, "stable_for_fermi_levels_eV": null, "net_spin_μB": 3, "structure": "One Pt lies on a 4-fold site of Si, with 3 Si at 2.31 Å and 1 Se at 2.51 Å. One Se lies on a 4-fold site of Si, with 3 Si at 2.45 Å and 1 Pt at 2.51 Å. Those two atoms are 2.51 Å apart. Its largest moments, in μB, are 0.52 on Pt, 0.20 on Si, 0.20 on Si, 0.20 on Si, 0.13 on Si and 0.13 on Si.", "energy_eV": {"HSE06": -16721.047}, "of_which_Kumagai_Oba_correction_eV": 0.021}, {"method": "HSE06, with r²SCAN's change to the finer mesh in its energy", "charge": -2, "stable_for_fermi_levels_eV": null, "net_spin_μB": 0, "structure": "One Si lies between the sites, with 1 Se at 2.23 Å, 2 Si at 2.33 to 2.35 Å and 1 Pt at 2.41 Å. One Se lies between the sites, with 2 Si at 2.23 to 2.24 Å. One Pt lies 0.87 Å from a 4-fold site of Si, with 6 Si at 2.41 to 2.79 Å. A 4-fold site of Si is empty, 1.07 Å from the Si, 1.45 Å from the Se and 3.17 Å from the Pt. A 4-fold site of Si is empty, 2.12 Å from the Si, 2.08 Å from the Se and 1.49 Å from the Pt. The two empty sites are 2.36 Å apart.", "energy_eV": {"HSE06": -16719.657}, "of_which_Kumagai_Oba_correction_eV": 0.256}], "search": {"charges_tried": [-4, -3, -2, -1, 0, 1, 2, 3, 4], "r2SCAN_relaxations_in_the_small_cell": 442, "r2SCAN_relaxations_in_the_main_cell": 31, "HSE06_relaxations": 11}, "host_crystal": {"lattice": "relaxed in r²SCAN", "primitive_cell_Å": ["0.0000 2.7221 -2.7221", "-2.7221 -2.7221 0.0000", "0.0000 2.7221 2.7221"], "atoms_Å": ["Si -2.0415 0.6805 -2.0416", "Si -0.6805 2.0416 2.0416"], "static_permittivity_in_r2SCAN_xx_yy_zz": [11.7, 11.7, 11.7], "supercells": {"small": {"atoms": 64, "nearest_image_Å": 10.9}, "main": {"atoms": 216, "nearest_image_Å": 16.3, "matrix": [[-3, -6, -3], [-3, 0, 3], [-3, 0, -3]], "k_point": [0.23, -0.23, -0.25]}, "large": {"atoms": 512, "nearest_image_Å": 21.8}}}, "notes_on_the_results": {"notes_with_values_in_HSE06_unless_they_name_another_method": ["Pt_Si–Se_Si(0) has another spin within 0.1 eV, so its spin is undecided.", "Pt_Si(0) has another spin within 0.1 eV, so its spin is undecided.", "Pt_Si(-1) has another spin within 0.1 eV, so its spin is undecided."]}, "run_times": ["search of many r²SCAN relaxations, four at a time, in the small cell, 13 runs (64 atoms): 410 to 1,046 s each on 16 vCPUs (AMD EPYC, Intel Xeon).", "r²SCAN relaxation, in the main cell, 35 runs: 70 to 664 s each on 8 vCPUs (AMD EPYC, Intel Xeon).", "HSE06 band edges, in the primitive cell (2 atoms): 7 s on 32 vCPUs (AMD EPYC).", "r²SCAN band edges, in the primitive cell, 2 runs (2 atoms): 6 to 14 s each on 32 vCPUs (AMD EPYC).", "HSE06 relaxation, in the main cell, 12 runs: 7 to 22 s each on one H100.", "r²SCAN single point, in the main cell on 2×2×2 k-points, 21 runs: 87 to 445 s each on 16 vCPUs (AMD EPYC).", "r²SCAN single point, in the main cell, 8 runs: 69 to 217 s each on 8 vCPUs (AMD EPYC, Intel Xeon).", "r²SCAN relaxation, in the large cell: 113 s on 32 vCPUs (AMD EPYC).", "r²SCAN relaxation, in the large cell, 4 runs: 10 to 19 s each on one H100."]}